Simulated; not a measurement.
{"formula": "LuMn2", "space_group": "Cmcm", "property": "magnetic ground state among collinear orders", "method": {"name": "r²SCAN", "program": "dft", "known_error": "On metals of V to Ni other than oxides and halides in our tests, it told rightly whether a magnet has a net moment or is an antiferromagnet in 82 of 96, made strong magnets' net moments 14% too large on average, and gave moments to 13 of 22 that have no magnetic order. Its competing phases and elements may have used any of our builds. Put on one zero, their energies agreed within 0.13 meV per atom in nine of ten, but about one magnetic run in fifty ended in another state."}, "notes": ["The moments are spins alone, and a site's is that within a sphere whose radius is about 0.4 of its atom's shortest bond.", "A label such as Mn1 counts that element's sites, in the structure's order.", "The polarisation is averaged over about 0.1 eV.", "Moments that are too large can reverse the polarisation's sign, as they do in iron.", "In our tests r²SCAN made most magnetic metals' net moments too large, a few by over half. A weak moment can be several times too large, and even a large one may not be real.", "r²SCAN's large moments on Mn made several metals' volumes over 5% too large in our tests."], "caution": "Some of these results are doubtful; see the notes after them.", "values": {"magnetic_order": "ferrimagnetic", "kind_of_order_is_decided_in_this_method": true, "net_moment_μB_per_formula_unit": 0.04, "magnetisation_T": 0.009, "site_moments_μB": {"Mn1": -3.54, "Mn2": -3.57, "Mn3": 3.56}, "spin_polarisation_at_fermi_level_percent": 28, "list_of_orders": [{"order": "the ground state's order (spins opposed in 2/3 of the Mn–Mn pairs at 2.69 Å, 2/3 at 2.73 Å and 2/3 at 4.64 Å)", "energy_meV_per_magnetic_atom": -70}, {"order": "spins opposed in 8/9 of the Mn–Mn pairs at 2.69 Å, none at 2.73 Å and none at 4.64 Å", "energy_meV_per_magnetic_atom": -61}, {"order": "spins opposed in 2/3 of the Mn–Mn pairs at 2.69 Å, 2/3 at 2.73 Å and 1/3 at 4.64 Å", "energy_meV_per_magnetic_atom": -61}, {"order": "spins opposed in 2/3 of the Mn–Mn pairs at 2.69 Å, 1/3 at 2.73 Å and 1/3 at 4.64 Å", "energy_meV_per_magnetic_atom": -33}, {"order": "spins opposed in 2/3 of the Mn–Mn pairs at 2.69 Å, none at 2.73 Å and none at 4.64 Å", "energy_meV_per_magnetic_atom": 0}]}, "structure": {"cell": {"a": 5.422, "b": 9.24, "c": 8.752}, "sites": [["Lu", "8f", 0, 0.33, 0.0635], ["Mn", "4a", 0, 0, 0], ["Mn", "4c", 0, 0.8156, 0.25], ["Mn", "8g", 0.2494, 0.0704, 0.25]], "relaxed_in": "r²SCAN", "starting_structure": "a calculated one from the Materials Project"}, "ground_state": {"method": "r²SCAN", "program": "dft", "energy_above_hull_meV_per_atom": 15}, "notes_on_the_results": {"notes": ["By their coarse meshes of k-points, the list's energies can be several meV off.", "The crystal's relaxation began in space group P6_3/mmc with 12 atoms in the primitive cell, and didn't keep that symmetry.", "The crystal lies 15 meV per atom above another structure of this formula, one built by analogy with a form of LuFe₂, in space group Fd-3m.", "Its opposed Mn moments are equal, as in an antiferromagnet, and it counts as ferrimagnetic only because no symmetry relates their sites. Spins are opposed in all of the Mn2–Mn3 pairs at 2.64 Å and in all of the Mn1–Mn3 pairs at 2.65 Å.", "This is the lowest state found from 29 collinear starts. The list's distances and energies, per Mn, are from rougher runs with fewer k-points, on the structure relaxed from parallel spins. With the two compared states relaxed and with the full k-points, this state lies 92 meV per Mn below the state that parallel spins led to. Some spins of a parallel start turned over by themselves, so there is no relaxed parallel state to compare with. The list leaves out further states, from −28 up.", "By our own fit to the orders' energies, the Mn–Mn pairs at 2.69 Å favour opposed spins, yet this order has 1/3 of them parallel. So a non-collinear order, which this search leaves out, is likely to be lower."]}}